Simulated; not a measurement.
{"formula": "Mg3Bi2", "space_group": "P-3m1", "property": "the elastic constants, and the bulk, shear and Young's moduli", "method": {"name": "small strains, starting from the crystal as relaxed in optB88-vdW", "program": "VASP 6.6.1", "run_in": "optB88-vdW", "as_run": ["VASP strained the relaxed crystal, in optB88-vdW."], "in_general": "The cell is strained slightly along each independent direction, its atoms are relaxed, and the elastic constants are read from the stresses, in the ground state's own method and magnetic order. The moduli are Hill's means for a dense polycrystal at 0 K. They say how a perfect crystal gives at first, and nothing of when it yields or breaks. Our DFT code, VASP or ABINIT gives the forces and stresses, and our own scripts fit the constants to them. Outside our DFT code they also relax the atoms, and they correct VASP's stress for its cutoff."}, "notes": ["VASP strained the relaxed crystal, in optB88-vdW."], "values": {"bulk_modulus_in_GPa": 37, "shear_modulus_in_GPa": 15, "Young's_modulus_in_GPa": 39}, "structure": {"cell": {"a": 4.685, "c": 7.452}, "sites": [["Mg", "1a", 0, 0, 0], ["Mg", "2d", "1/3", "2/3", 0.3729], ["Bi", "2d", "1/3", "2/3", 0.778]], "relaxed_in": "optB88-vdW", "starting_structure": "a calculated one from the Materials Project"}, "notes_on_the_results": {"notes": ["Elastic constants in GPa (atoms relaxed under strains of about 2%, x along a and y in the plane of a and b): C₁₁ = 62.3, C₁₂ = 32.3, C₁₃ = 18.8, C₃₃ = 69.4, C₄₄ = 12.5, C₁₄ = −5.0.", "A polycrystal, by Hill's mean: bulk modulus 37.1 GPa, shear modulus 14.8 GPa, Young's modulus 39.1 GPa, Poisson's ratio 0.32."]}, "run_times": {"this_calculation": ["The learned potential PET-OMat, finite-difference Hessian to precondition DFT's relaxation, 4 runs (5 atoms): 11 s each on 4 vCPUs (AMD EPYC), summing to 44 s.", "VASP, optB88-vdW relaxation in a fixed cell for the elastic constants, 4 runs (5 atoms, 2,025 k-points, 3 steps): 11 to 13 min each on 16 vCPUs, summing to 48 min.", "Together these used 13 vCPU-hours."]}}